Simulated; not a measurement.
{"molecule": "MoO2(OMe)2", "what": "The cross section and rate for the ionisation of dimethoxodioxomolybdenum by electrons, with its polarisability, in the gas", "formula": "C2H6MoO4", "ligands": {"OMe": "methoxo"}, "about": "Each species is calculated as one molecule in vacuum, in its lowest form found. Molecules are chosen to fill series, and some have never been made.", "series": ["The ions of MO2(OMe)2, in the gas", "The ions of MoO2X2, in the gas", "The ions of MoOₙ(OMe)2, in the gas", "The ions of MoO2(OMe)ₙ, in the gas"], "method": {"structure": "The lowest form found of the neutral, a singlet, from starts that the learned potential OrbMol-v2 proposed. It was relaxed in ωB97X-D3(BJ), in PySCF.", "cross_section": "The binary-encounter-Bethe (BEB) model of Kim and Rudd (Phys. Rev. A 50, 3954), a formula with no fitted constant, on the binding and kinetic energies of Hartree–Fock orbitals from PySCF 2.15.1. Those are in def2-TZVP. The level with the largest share (78%) of the orbital that ωB97X-D3(BJ)'s ion lacks is moved to ωB97M-V's vertical ionisation energy, as is any that lies above that, and the others keep Hartree–Fock's energies, which are often too deep. The rates depend strongly on those levels, so they're rougher than the peak. It's the total over all the ions that a collision gives, but leaves out excitation followed by autoionisation. Orbitals of like energies are listed together. Atoms beyond Ne have that basis uncontracted, and SBKJC core potentials, after Huo and Kim (Chem. Phys. Lett. 319, 576). Ionisation from those cores is left out.", "on_G₀W₀'s_levels": "The same sum, on ωB97X-D3(BJ)'s orbitals in that basis, with their binding energies from PySCF's G₀W₀ (density-fitted, by analytic continuation), and with no level moved. Each estimates a band of the photoelectron spectrum, without spin–orbit coupling, though beyond about 20 eV a real band often breaks up into satellites. Levels that DFT puts deeper than 40 eV only keep DFT's energies, and are marked so. A level's make-up is Löwdin's, in the free atoms' orbitals.", "dipole_and_polarisability": "ωB97M-V without its VV10 term, in PySCF, with all electrons in x2c-TZVPPall and diffuse functions. The polarisability is the electronic part alone, from the dipole in small static fields."}, "checks_against_measurements": ["On 1 measured peak cross section of a transition metal's compound, BEB on Hartree–Fock's levels is off by 0.30 Å² (2.0%), but that is too few to judge. BEB on G₀W₀'s levels is off by 9.7%.", "The rates, and the cross sections away from the peak, aren't checked.", "On 23 measured first photoelectron bands of transition metals' compounds (mostly closed shells), G₀W₀ is off by a mean of 0.25 eV (2.6%) and at most 0.7 eV, which passes the limit of 5% that was set beforehand. Their deeper levels aren't checked.", "On 16 measured polarisabilities (of hydrides, halides, three metallocenes and OsO4), ωB97M-V is off by a mean of 0.31 Å³ (3.6%), which passes the limit of 6% that was set beforehand, as do its trends. It had no case like this one, so this counts as unchecked."], "doubts": ["Some of these results are doubtful; see the notes after them."], "vertical_ionisation_energy_eV": {"ωB97M-V": 10.91, "PBE0-D3(BJ)": 10.52, "r²SCAN-D4": 10.17, "B2GP-PLYP-D3(BJ)": 10.84, "CCSD(T)": 10.87}, "Hartree–Fock_orbitals_[binding_eV,kinetic_eV,electrons]": [[12.6, 56.7, 2, "moved to the ionisation energy"], [12.9, 55.6, 4], [13.0, 61.9, 2], [13.3, 56.6, 2], [14.4, 52.6, 2], [15.0, 49.8, 4], [16.1, 56.7, 2], [16.5, 53.5, 2], [17.5, 35.3, 2], [17.9, 45.6, 4], [18.0, 39.3, 2], [18.5, 46.9, 4], [25.6, 43.6, 4], [33.9, 82.5, 4], [36.9, 72.2, 4], [55.6, 50.2, 6], [86.8, 33.1, 2], [307.6, 436.0, 4], [560.3, 794.5, 8]], "BEB_cross_section_Å²": {"12 eV": 0.0808, "15 eV": 0.726, "20 eV": 3.12, "30 eV": 7.67, "50 eV": 12.1, "70 eV": 13.7, "100 eV": 14.1, "200 eV": 12.1, "500 eV": 7.52, "1000 eV": 4.67}, "its_peak": {"eV": 94, "Å²": 14.1}, "BEB_rate_coefficient_for_Maxwellian_electrons_m³_per_s": {"kT = 2 eV": {"value": 1.1e-16, "with_the_methods'_highest_and_lowest_ionisation_energies": [1.1e-16, 1.4e-16]}, "kT = 3 eV": {"value": 1.3e-15, "with_the_methods'_highest_and_lowest_ionisation_energies": [1.3e-15, 1.4e-15]}, "kT = 5 eV": {"value": 1.1e-14, "with_the_methods'_highest_and_lowest_ionisation_energies": [1.1e-14, 1.2e-14]}, "kT = 10 eV": {"value": 7.4e-14, "with_the_methods'_highest_and_lowest_ionisation_energies": [7.4e-14, 7.6e-14]}}, "on_G₀W₀'s_levels": {"G₀W₀_levels_[binding_eV,kinetic_eV,electrons,make-up]": [[11.1, 62.8, 4, "88% O 2p"], [11.4, 58.9, 4, "77% O 2p"], [11.7, 60.5, 2, "81% O 2p"], [12.7, 56.6, 2, "74% O 2p"], [13.4, 51.9, 4, "48% O 2p, 22% Mo 4d"], [14.2, 55.3, 4, "54% O 2p, 24% Mo 4d"], [16.0, 33.7, 2, "48% C 2p, 24% O 2p"], [16.1, 42.2, 4, "40% O 2p, 31% C 2p"], [16.2, 37.3, 2, "38% C 2p, 34% O 2p"], [16.6, 48.7, 4, "44% O 2p, 26% C 2p"], [22.7, 45.8, 4, "37% C 2s, 30% H 1s"], [27.9, 84.1, 4, "82% O 2s"], [31.0, 72.3, 4, "66% O 2s"], [48.7, 49.9, 6, "94% Mo 4p", "DFT's"], [75.6, 33.2, 2, "95% Mo 4s", "DFT's"], [281.4, 435.6, 4, "99% C 1s", "DFT's"], [523.6, 793.8, 8, "100% O 1s", "DFT's"]], "BEB_cross_section_Å²": {"12 eV": 0.217, "15 eV": 1.57, "20 eV": 4.92, "30 eV": 10.1, "50 eV": 15.0, "70 eV": 16.6, "100 eV": 16.8, "200 eV": 14.1, "500 eV": 8.7, "1000 eV": 5.37}, "its_peak": {"eV": 88, "Å²": 16.9}, "BEB_rate_coefficient_for_Maxwellian_electrons_m³_per_s": {"kT = 2 eV": 2.2e-16, "kT = 3 eV": 2.2e-15, "kT = 5 eV": 1.7e-14, "kT = 10 eV": 1e-13}, "agreement": "Its first level, at 11.07 eV, is 1% above ωB97M-V's vertical ionisation energy. Its peak is 20% above that on Hartree–Fock's levels, and its rate at kT = 3 eV is 75% above theirs."}, "in_ωB97M-V": {"dipole_moment_D": 3.24, "mean_polarisability_Å³": 11.9}, "atoms_in_ωB97X-D3(BJ)_Å": "Mo 0.000 0.000 0.000; O -0.445 1.464 -0.686; O -1.174 -0.500 1.088; C 0.267 -1.154 -2.760; O 0.177 -1.262 -1.347; H -0.431 -1.872 -3.218; H 0.012 -0.135 -3.096; H 1.293 -1.396 -3.081; C 2.057 -0.229 2.179; O 1.608 0.201 0.902; H 2.822 -1.010 2.052; H 1.222 -0.630 2.777; H 2.503 0.628 2.707", "notes_on_the_results": {"doubts": ["In the reference determinant of B2GP-PLYP-D3(BJ), MoO2(OMe)2⁺ at the neutral's structure is a mixture of spins (⟨S²⟩ is 0.91, against 0.75 for a pure doublet), which makes B2GP-PLYP-D3(BJ) less sure."]}, "run_times": ["ωB97X-D3(BJ) relaxations of a neutral species, with its vibrations, and its single points in four functionals and with spin–orbit coupling, and its ions at that structure, its Hartree–Fock orbitals and its dipole in small fields, in PySCF (13 atoms): 949 s on 8 vCPUs (AMD EPYC).", "ωB97X-D3(BJ) single points of a neutral and its cation, with the neutral's Hartree–Fock orbitals and G0W0 levels, in PySCF (13 atoms): 87 s on 8 vCPUs (Intel Xeon)."]}